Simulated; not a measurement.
{"formula": "CuAsF6", "space_group": "Fm-3m", "property": "Bader charges", "method": {"name": "r²SCAN, with Bader's analysis of the density", "program": "our DFT code", "known_error": "In our tests on over 100 crystals, our DFT code's and VASP's mean charges of an element differed by 0.01 e in the median, and by about 0.3 e at most, in perchlorates, where our DFT code's match a calculation with all the electrons."}, "notes": ["A Bader charge is not an oxidation state: in a salt it's usually smaller, and in an alloy it also counts how the atoms share the space.", "Our own script averages the atoms' charges, and gives any maximum of the density on a bond between two like atoms of a non-metal or metalloid to those atoms.", "Electrons between the atoms, as in an electride, count as an atom's unless the density has a maximum there.", "The remaining notes are on the crystal's structure and ground state.", "r²SCAN puts Cu's and Ag's filled d levels too high, so such a compound's gap is typically 1 to 2 eV too narrow, and can close."], "structure": {"cell": {"a": 7.781}, "sites": [["Cu", "4a", 0, 0, 0], ["As", "4b", 0.5, 0.5, 0.5], ["F", "24e", 0.2717, 0, 0]], "relaxed_in": "r²SCAN", "starting_structure": "a calculated one from the Alexandria database"}, "values": {"mean_charges_e": {"Cu": 1.09, "As": 3.08, "F": -0.7}, "mean_basin_volumes_Å3": {"Cu": 10.9, "As": 5.7, "F": 15.0}}, "ground_state": {"method": "r²SCAN", "program": "our DFT code", "energy_above_hull_meV_per_atom": 104, "magnetic_order": "none"}, "notes_on_the_results": {"notes": ["The basins leave out 10% of the cell, where the density is under 0.001 electrons per bohr³."]}, "run_times": {"this_property": ["Our DFT code, r²SCAN single point with Bader charges (8 atoms, 9×9×9 k-mesh): 10 s on 4 vCPUs (AMD EPYC)."]}}